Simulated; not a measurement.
{"step": "NH3* + F* → NH2* + HF*", "face": "Cu(111)", "about": "Part of a network of reactions for the thermal atomic layer deposition of Cu on itself. The slab was cut from the crystal at rev-vdW-DF2's lattice (a = 3.608 Å), and is 6.2 Å thick, with its lowest 50% of atoms held. In rev-vdW-DF2's tests of this slab with Cl, CO and an adatom, a finer k-mesh than the energies' moved an energy of adsorption by up to 0.02 eV (1.4%), a wider cell (where the site was the same) by 0.03 eV (2.2%), and more held layers by 0.04 eV (3.0%), where the percentages are of those energies' mean size.", "method": "Plane-wave PAW DFT in our DFT code. rev-vdW-DF2 made the structures and vibrations, from starts that learned potentials proposed, and r²SCAN+rVV10, optB88-vdW and RPBE are single points on those structures. optB88-vdW is close kin to rev-vdW-DF2, so their agreement shows little, and RPBE has no dispersion, so it binds large fragments too weakly. A star marks what is adsorbed. Each fragment is alone in its cell on a clean face, where a film that grows is crowded and rough. Energies are electronic, with no zero-point energy unless they say so. The slab is Cu64, with its lowest 32 atoms held, in a cell of 0.90 nm² by 22.5 Å, with a dipole correction. Its k-mesh is 2×2 shifted for structures and 4×4 shifted for energies, which are extrapolated from a Gaussian smearing of 0.2 eV. Each energy had a search for lower electronic states. rev-vdW-DF2's also tested for a magnet, and the other methods have spin only where it found one. Wavenumbers are with the slab held still, so by the reduced mass the stretch of a bond to one of its atoms is too low, by up to about half where that atom is much the lighter. Reactants and products are each at their lowest found, and apart, from runs that aren't among those timed here. Atoms count as bonded within 1.22 times the sum of their covalent radii plus 0.1 Å, and hollows of different stacking aren't told apart.", "search": "The learned potential PET-MAD began 18 scans and 40 guesses with the bonds half made, and refined the lowest, which it also tried at 24 other places. Another learned potential climbed from 32 copies of the lowest tops. DFT tried 3 of the lowest paths, and a lower one may exist. Moves between sites and conformers are taken to be faster than the step. One calculator jumped between all these structures, which is the likely cause of any warning on its trajectory's energy.", "known_errors": ["Against 15 barriers of small molecules on Ru, Rh, Ir and NiAl, derived from measurements (three are those of functionals that match molecular beams, one of them RPBE), the mean absolute error was 0.41 eV (46% of the mean size) in rev-vdW-DF2, 0.50 (55%) in r²SCAN+rVV10, 0.35 (39%) in optB88-vdW and 0.16 (18%) in RPBE. On average rev-vdW-DF2 put the 7 from the gas 0.56 eV (77%) too low, the 5 splittings on the surface 0.29 eV (31%) too low and the 3 recombinations 0.28 eV (22%) too high. In rev-vdW-DF2, 29 differences between them of over 0.2 eV (0.87 on average) were 58% off, and 86% had the right sign. So rev-vdW-DF2 missed our pass mark (0.2 eV and 25%, with differences under 50% off and 85% right in sign). RPBE met it. Trends between faces are barely tested. No measured case had a halogen, a precursor or a large ligand, or was on Mo or a silicide.", "A random 162 steps were searched again on PET-MAD alone, about three times as hard and from another seed. In rev-vdW-DF2 its top was over 0.1 eV lower (about 14% of a typical barrier) in 24, and that much higher in 11. Only 10 of the lower ones were converged saddles that lead to the products, and those were at most 0.5 eV lower.", "As a test of the program alone, VASP made r²SCAN+rVV10 single points on the same structures for 1099 steps of smaller fragments without spin. Its barriers differed from our DFT code's by a mean 0.004 eV (0.6% of their mean size), and by at most 0.03."], "outcome": "The top is a saddle that was converged on DFT's forces, with a negative curvature along its mode. DFT relaxations from its two sides gave the structures before and after it. Those could stop at 0.05 eV/Å, so either may be a shelf and no true minimum.", "top_above_the_reactants_eV": {"rev-vdW-DF2": 0.72, "r²SCAN+rVV10": 0.88, "optB88-vdW": 0.74, "RPBE": 0.65, "range": "0.23 eV, 31% of their mean size (0.16 eV without RPBE)"}, "reaction_energy_eV": {"rev-vdW-DF2": 0.78, "r²SCAN+rVV10": 0.98, "optB88-vdW": 0.82, "RPBE": 0.6, "range": "0.38 eV, 48% of their mean size (0.20 eV without RPBE)", "signs": "agree"}, "rates": {"about": "By transition-state theory, at kT/h over the highest in free energy of the top and the two sides, with no tunnelling, diffusion or count of equivalent paths. Where two fragments meet, a constant is per site, and is to be multiplied by both coverages. The adsorbate's atoms vibrate harmonically on a rigid slab, with imaginary modes and those under 50 cm⁻¹ raised to that, which understates the entropy of what is loosely bound.", "°C": [200, 300, 400], "forward": {"rev-vdW-DF2_zero_point_change_to_the_top_eV": -0.1, "rev-vdW-DF2_prefactor_over_the_top_at_300_°C_per_s": "1.3e+12", "log10_rate_constant_per_s": {"rev-vdW-DF2": [5.5, 6.7, 7.5], "r²SCAN+rVV10": [3.8, 5.2, 6.2], "optB88-vdW": [5.3, 6.4, 7.3], "RPBE": [6.2, 7.2, 8.0], "range": [2.4, 2.0, 1.8], "range_without_RPBE": [1.7, 1.5, 1.3]}}, "backward": {"rev-vdW-DF2_zero_point_change_to_the_top_eV": 0.0, "rev-vdW-DF2_prefactor_over_the_top_at_300_°C_per_s": "2.9e+11", "log10_rate_constant_per_s": {"rev-vdW-DF2": [12.2, 12.0, 11.8], "r²SCAN+rVV10": [12.5, 12.3, 12.1], "optB88-vdW": [12.3, 12.1, 11.9], "RPBE": [10.9, 10.9, 11.0], "range": [1.6, 1.4, 1.1], "range_without_RPBE": [0.3, 0.3, 0.3]}}}, "in_rev-vdW-DF2": {"apart": {"NH3*": "N to 1 Cu", "F*": "F to 3 Cu", "HF*": "no bond to the slab", "NH2*": "N to 2 Cu"}, "along_the_path": {"before": {"eV_against_the_top_on_the_structures_mesh": -0.78, "parting_N1–H2_Å": 1.05, "forming_H2–F5_Å": 1.69, "bonded": "N to 1 Cu; F to 1 Cu"}, "top": {"eV_against_the_top_on_the_structures_mesh": 0.0, "parting_N1–H2_Å": 1.54, "forming_H2–F5_Å": 1.04, "bonded": "N to 1 Cu"}, "after": {"eV_against_the_top_on_the_structures_mesh": -0.04, "parting_N1–H2_Å": 1.84, "forming_H2–F5_Å": 0.97, "bonded": "N to 2 Cu"}}, "at_the_top": {"bonds_to_the_slab_Å": {"N1–Cu(s)": [2.01]}, "own_bonds_Å": {"N1–H3": 1.02, "N1–H4": 1.02, "H2–F5": 1.04}, "bader_charge_e": -0.55, "bader_charges_e": {"N1": -1.14, "H2": 0.64, "H3": 0.35, "H4": 0.35, "F5": -0.75}, "work_function_eV": {"clean": 5.02, "with_it": 4.9}, "d_band_centre_of_the_bonded_atoms_when_clean_eV": -2.44, "largest_move_of_a_slab_atom_Å": 0.14, "wavenumbers_cm-1": "145i 47 106 119 197 383 481 604 615 1143 1144 1499 1974 3349 3440", "structure_Å": "N1 0.00 0.00 1.83; H2 -0.76 1.29 2.18; H3 -0.55 -0.71 2.32; H4 0.89 0.10 2.33; F5 -1.28 2.18 2.30; Cu(s) -0.40 0.76 0.01"}}, "notes": ["In rev-vdW-DF2, r²SCAN+rVV10, optB88-vdW the top lies below the reactants or the products, so the barrier is only the rise to the higher of those."], "run_times": ["a search for a fragment's poses with the learned potential PET-MAD (68 atoms): 130 s on 16 vCPUs (Intel Xeon).", "a search for a step's saddles with the learned potential PET-MAD (69 atoms): 1,938 s on 16 vCPUs (Intel Xeon).", "rev-vdW-DF2 search for a saddle and its ends in our DFT code, with the learned potential PET-MAD choosing the steps, 2 runs (69 atoms): 143 to 435 s each on 16 vCPUs (AMD EPYC, Intel Xeon).", "rev-vdW-DF2 relaxation of a slab in our DFT code (64 atoms): 33 s on 16 vCPUs (AMD EPYC).", "rev-vdW-DF2 single point on a slab in our DFT code, with a search for lower electronic states, 3 runs (64 to 69 atoms): 61 to 612 s each on 16 vCPUs (AMD EPYC, Intel Xeon).", "r²SCAN+rVV10 single point on a slab in our DFT code, with a search for lower electronic states, 2 runs (64 to 69 atoms): 156 to 263 s each on 16 vCPUs (AMD EPYC).", "optB88-vdW single point on a slab in our DFT code, with a search for lower electronic states, 2 runs (64 to 69 atoms): 51 to 137 s each on 16 vCPUs (AMD EPYC, Intel Xeon).", "RPBE single point on a slab in our DFT code, with a search for lower electronic states, 2 runs (64 to 69 atoms): 42 s each on 16 vCPUs (AMD EPYC).", "searches for saddles and their ends with a learned potential, and not DFT (69 atoms): 18 s on one shared H100.", "rev-vdW-DF2 force constants of an adsorbate by finite differences in our DFT code (69 atoms): 447 s on 16 vCPUs (AMD EPYC)."]}